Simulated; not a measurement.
{"material": "LaAlO₃/NaNbO₃ on NaNbO₃(001)", "family": "junctions of perovskite oxides", "design": {"substrate": "NaNbO3", "face": "001", "first": "LaAlO3", "second": "NaNbO3"}, "junction": "LaAlO₃/NaNbO₃ on NaNbO₃(001)", "structure": "perovskite", "substrate": "NaNbO₃", "face": "(001)", "method": {"program": "dft", "version": "0.2.0 for most permittivities and relaxations of superlattices", "settings": "PAW at 520 eV. Each layer is relaxed in r²SCAN as a strained bulk crystal. Its band edges are those of a dielectric-dependent hybrid, which is PBE0 with its share of exact exchange set once to the inverse of the layer's electronic permittivity in r²SCAN. r²SCAN adds the shifts from a finer k-mesh and from spin–orbit coupling. The potentials at the atoms of an r²SCAN superlattice line up the two layers, whose middles are held while the interfaces relax, and the barriers are the mean of its two interfaces'."}, "check_against_measurements": {"summary": "The barrier for holes was compared with five measured junctions (Schafranek et al., 2011; Treske et al., 2015; Baniecki et al., 2017; Kim et al., 2019; Hoffmann et al., 2026), which are too few for a verdict. Two of the five are photoemission values that their authors think 0.3 and 0.4 eV too small, and two more junctions were left out since laboratories disagree. Its mean error was 0.58 eV in a value, more than the measured values' mean size of 0.34 eV, and 0.43 eV in a change between two junctions, which beats predicting no change (0.73 eV) only through one of the five. Two barriers calculated as 1.1 eV were measured as 0.16 and 0.30 eV, and one calculated as −0.54 eV as 0.15 eV. HSE06, which hadn't been chosen beforehand, did better on the same five, with 0.37 eV in a value and 0.16 eV in a change. The barrier for electrons did worse than predicting no change, with a mean error of 1.2 eV on six junctions, whose values were derived from valence offsets and gaps, or from tunnelling fits that their authors call underestimates (Kim et al., 2017 and 2019; Cho et al., 2021). Alloys and the gaps are unchecked.", "properties": {"barrier for holes": {"bar": "missed, with too few cases, an error in a change of 0.43 eV, against a bar of 0.35 and 0.73 for predicting no change, and an error in a value of 0.58 eV, against a bar of 0.17", "least_change_taken_as_resolved": "0.75 eV"}}, "failed": {"barrier for electrons": "an error in a change of 0.83 eV, against a bar of 0.13 and 0.27 for predicting no change"}}, "warnings": "An alloy is one small ordered cell, the interfaces are undoped, and the atoms don't vibrate. Whether a layer could be grown, or would relax its strain, separate or take another structure, is untested. Each bulk layer keeps a centre of inversion, so a ferroelectric is calculated unpolarised. The superlattice's free planes can polarise. In five junctions with a titanate, barring their moves in the plane changed the r²SCAN line-up by up to 0.05 eV. Relaxed in the DFT code's r²SCAN, eleven alloys' lattice constants lay from 0.1% below to 0.8% above the interpolated ones, so an alloy's strains can be out by that much. Two B cations in equal amounts are in rock-salt order, whose gap may be far from a random alloy's. The layers share an AO plane at one interface and a BO₂ plane at the other, and the barriers are the mean of the two. Those planes leave no charge even where the cations' valences differ, so any electron gas is left out.", "definitions": "The barrier for electrons is the second layer's conduction edge less the first's, and that for holes is the first's valence edge less the second's. Of the four methods, the last is the result, and the only one that the check against measurements speaks of. The substrate only sets the lattice in the plane. Strain is positive under tension, against a lattice that in an alloy is interpolated linearly between calculated ones.", "barriers_from_the_first_layer_into_the_second_eV": {"r²SCAN": {"electrons": -2.0, "holes": 0.554}, "HSE06": {"electrons": -1.917, "holes": 0.48}, "dielectric-dependent hybrid": {"electrons": -2.04, "holes": 0.201}, "that hybrid with spin–orbit coupling": {"electrons": -2.064, "holes": 0.203}}, "calculated_alignment": "staggered (type II)", "layers": [{"material": "LaAlO₃", "is_an_ordered_model_of_an_alloy": false, "strains_along_the_cell_vectors_in_the_plane_percent": [2.41, 2.41], "principal_strains_in_the_plane_percent": [2.41, 2.41], "strain_along_the_growth_percent": -1.89, "mean_bonds_A": {"Al–O": 1.925}, "mean_B_O_B_angles_degrees": {"in the plane": 170.1, "across the plane": 165.0}, "electronic_permittivity_r2scan": 4.38, "share_of_exact_exchange": 0.228, "orbitals_of_the_edges_r2scan": {"valence": {"O 2p": 0.944, "La 5p": 0.006, "La 5d": 0.044, "La 4f": 0.005}, "conduction": {"O 2s": 0.052, "O 2p": 0.029, "La 5d": 0.882, "La 4f": 0.035}}, "gap_eV": {"r²SCAN": 3.938, "HSE06": 4.837, "dielectric-dependent hybrid": 5.389, "that hybrid with spin–orbit coupling": 5.391}, "structure_before_relaxing_A": {"symbols": ["O", "O", "O", "O", "O", "O", "O", "O", "O", "O", "O", "O", "Al", "Al", "Al", "Al", "La", "La", "La", "La"], "cell": [[5.492, 0.0, 0.0], [0.0, 5.492, 0.0], [0.0, 0.0, 7.476609]], "positions": [[1.2357, 1.5103, -0.186926], [3.9817, 1.2357, 0.186926], [1.5103, 4.2563, -0.186926], [4.2563, 3.9817, 0.186926], [0.274585, 0.0, 1.869152], [2.471415, 2.746, 1.869152], [1.2357, 1.5103, 3.92523], [3.9817, 1.2357, 3.551379], [1.5103, 4.2563, 3.92523], [4.2563, 3.9817, 3.551379], [-0.274585, 0.0, 5.607457], [3.020585, 2.746, 5.607457], [0.0, 0.0, 0.0], [2.746, 2.746, 0.0], [0.0, 0.0, 3.738305], [2.746, 2.746, 3.738305], [2.746, 0.0, 1.869152], [0.0, 2.746, 1.869152], [2.746, 0.0, 5.607457], [0.0, 2.746, 5.607457]]}, "structure_after_relaxing_A": {"symbols": ["O", "O", "O", "O", "O", "O", "O", "O", "O", "O", "O", "O", "Al", "Al", "Al", "Al", "La", "La", "La", "La"], "cell": [[5.492, 0.0, 0.0], [0.0, 5.492, 0.0], [0.0, 0.0, 7.440885]], "positions": [[1.372965, 1.373041, 7.272819], [4.118965, 1.372959, 0.168066], [1.373035, 4.119041, 7.272819], [4.119035, 4.118959, 0.168066], [0.244658, 1e-05, 1.860221], [2.501342, 2.74601, 1.860221], [1.372965, 1.373041, 3.888508], [4.118965, 1.372959, 3.552376], [1.373035, 4.119041, 3.888508], [4.119035, 4.118959, 3.552376], [5.247342, -1e-05, 5.580664], [2.990658, 2.74599, 5.580664], [0.0, 0.0, 0.0], [2.746, 2.746, 0.0], [0.0, 0.0, 3.720442], [2.746, 2.746, 3.720442], [2.743237, -2.4e-05, 1.860221], [0.002763, 2.745976, 1.860221], [2.748763, 2.4e-05, 5.580664], [-0.002763, 2.746024, 5.580664]]}}, {"material": "NaNbO₃", "is_an_ordered_model_of_an_alloy": false, "strains_along_the_cell_vectors_in_the_plane_percent": [0.0, 0.0], "principal_strains_in_the_plane_percent": [0.0, 0.0], "strain_along_the_growth_percent": 0.15, "mean_bonds_A": {"Nb–O": 1.984}, "mean_B_O_B_angles_degrees": {"in the plane": 156.2, "across the plane": 157.5}, "electronic_permittivity_r2scan": 5.57, "share_of_exact_exchange": 0.18, "orbitals_of_the_edges_r2scan": {"valence": {"O 2p": 0.995}, "conduction": {"O 2p": 0.02, "Nb 4d": 0.98}}, "gap_eV": {"r²SCAN": 2.491, "HSE06": 3.401, "dielectric-dependent hybrid": 3.551, "that hybrid with spin–orbit coupling": 3.531}, "structure_before_relaxing_A": {"symbols": ["O", "O", "O", "O", "O", "O", "O", "O", "O", "O", "O", "O", "Nb", "Nb", "Nb", "Nb", "Na", "Na", "Na", "Na"], "cell": [[5.492, 0.0, 0.0], [0.0, 5.492, 0.0], [0.0, 0.0, 7.767]], "positions": [[1.2357, 1.5103, -0.194172], [3.9817, 1.2357, 0.194172], [1.5103, 4.2563, -0.194172], [4.2563, 3.9817, 0.194172], [0.274605, 0.0, 1.94175], [2.471395, 2.746, 1.94175], [1.2357, 1.5103, 4.077672], [3.9817, 1.2357, 3.689328], [1.5103, 4.2563, 4.077672], [4.2563, 3.9817, 3.689328], [-0.274605, 0.0, 5.82525], [3.020605, 2.746, 5.82525], [0.0, 0.0, 0.0], [2.746, 2.746, 0.0], [0.0, 0.0, 3.8835], [2.746, 2.746, 3.8835], [2.746, 0.0, 1.94175], [0.0, 2.746, 1.94175], [2.746, 0.0, 5.82525], [0.0, 2.746, 5.82525]]}, "structure_after_relaxing_A": {"symbols": ["O", "O", "O", "O", "O", "O", "O", "O", "O", "O", "O", "O", "Nb", "Nb", "Nb", "Nb", "Na", "Na", "Na", "Na"], "cell": [[5.492, 0.0, 0.0], [0.0, 5.492, 0.0], [0.0, 0.0, 7.778423]], "positions": [[1.157296, 1.586219, 7.504039], [3.903296, 1.159781, 0.274384], [1.588704, 4.332219, 7.504039], [4.334704, 3.905781, 0.274384], [0.378825, 0.0788, 1.944606], [2.367175, 2.8248, 1.944606], [1.157296, 1.586219, 4.163596], [3.903296, 1.159781, 3.614827], [1.588704, 4.332219, 4.163596], [4.334704, 3.905781, 3.614827], [5.113175, -0.0788, 5.833817], [3.124825, 2.6672, 5.833817], [0.0, 0.0, 0.0], [2.746, 2.746, 0.0], [0.0, 0.0, 3.889212], [2.746, 2.746, 3.889212], [2.76363, -0.13795, 1.944606], [-0.01763, 2.60805, 1.944606], [2.72837, 0.13795, 5.833817], [0.01763, 2.88395, 5.833817]]}}], "superlattice": {"thicknesses_A": {"LaAlO₃": 20.5, "NaNbO₃": 25.3}, "atoms_held": [1, 3, 6, 8, 11, 14, 17, 20, 23, 26, 29, 31, 34, 36, 39, 42, 45, 48, 51, 53, 56, 59, 63, 66, 70, 73, 76, 79, 82, 85, 89, 92, 95, 98, 102, 105, 108, 111, 115, 118], "structure_before_relaxing_A": {"symbols": ["O", "O", "O", "O", "O", "O", "O", "O", "O", "O", "O", "O", "O", "O", "O", "O", "O", "O", "O", "O", "O", "O", "O", "O", "O", "O", "O", "O", "O", "O", "O", "O", "O", "Al", "Al", "Al", "Al", "Al", "Al", "Al", "Al", "Al", "Al", "Al", "La", "La", "La", "La", "La", "La", "La", "La", "La", "La", "La", "O", "O", "O", "O", "O", "O", "O", "O", "O", "O", "O", "O", "O", "O", "O", "O", "O", "O", "O", "O", "O", "O", "O", "O", "O", "O", "O", "O", "O", "O", "O", "O", "O", "O", "O", "O", "O", "O", "O", "Nb", "Nb", "Nb", "Nb", "Nb", "Nb", "Nb", "Nb", "Nb", "Nb", "Nb", "Nb", "Nb", "Na", "Na", "Na", "Na", "Na", "Na", "Na", "Na", "Na", "Na", "Na", "Na", "Na"], "cell": [[5.492, 0.0, 0.0], [0.0, 5.492, 0.0], [0.0, 0.0, 45.742308]], "positions": [[1.372965, 1.373041, 45.574243], [1.372965, 1.373041, 7.272819], [1.372965, 1.373041, 14.713704], [4.118965, 1.372959, 7.608951], [4.118965, 1.372959, 15.049836], [1.373035, 4.119041, 45.574243], [1.373035, 4.119041, 7.272819], [1.373035, 4.119041, 14.713704], [4.119035, 4.118959, 7.608951], [4.119035, 4.118959, 15.049836], [0.244658, 1e-05, 1.860221], [0.244658, 1e-05, 9.301106], [0.244658, 1e-05, 16.741991], [2.501342, 2.74601, 1.860221], [2.501342, 2.74601, 9.301106], [2.501342, 2.74601, 16.741991], [1.372965, 1.373041, 3.888508], [1.372965, 1.373041, 11.329393], [1.372965, 1.373041, 18.770278], [4.118965, 1.372959, 3.552376], [4.118965, 1.372959, 10.993261], [4.118965, 1.372959, 18.434146], [1.373035, 4.119041, 3.888508], [1.373035, 4.119041, 11.329393], [1.373035, 4.119041, 18.770278], [4.119035, 4.118959, 3.552376], [4.119035, 4.118959, 10.993261], [4.119035, 4.118959, 18.434146], [5.247342, 5.49199, 5.580664], [5.247342, 5.49199, 13.021549], [2.990658, 2.74599, 5.580664], [2.990658, 2.74599, 13.021549], [2.990658, 2.74599, 20.462434], [-0.0, -0.0, 0.0], [-0.0, -0.0, 7.440885], [-0.0, -0.0, 14.88177], [2.746, 2.746, 7.440885], [2.746, 2.746, 14.88177], [-0.0, -0.0, 3.720442], [-0.0, -0.0, 11.161327], [-0.0, -0.0, 18.602212], [2.746, 2.746, 3.720442], [2.746, 2.746, 11.161327], [2.746, 2.746, 18.602212], [2.743237, 5.491976, 1.860221], [2.743237, 5.491976, 9.301106], [2.743237, 5.491976, 16.741991], [0.002763, 2.745976, 1.860221], [0.002763, 2.745976, 9.301106], [0.002763, 2.745976, 16.741991], [2.748763, 2.4e-05, 5.580664], [2.748763, 2.4e-05, 13.021549], [5.489237, 2.746024, 5.580664], [5.489237, 2.746024, 13.021549], [5.489237, 2.746024, 20.462434], [1.157296, 1.586219, 22.132655], [1.157296, 1.586219, 29.911078], [1.157296, 1.586219, 37.689501], [3.903296, 1.159781, 22.681423], [3.903296, 1.159781, 30.459846], [3.903296, 1.159781, 38.238269], [3.903296, 1.159781, 0.274384], [1.588704, 4.332219, 22.132655], [1.588704, 4.332219, 29.911078], [1.588704, 4.332219, 37.689501], [4.334704, 3.905781, 22.681423], [4.334704, 3.905781, 30.459846], [4.334704, 3.905781, 38.238269], [4.334704, 3.905781, 0.274384], [0.378825, 0.0788, 24.351645], [0.378825, 0.0788, 32.130068], [0.378825, 0.0788, 39.908491], [2.367175, 2.8248, 24.351645], [2.367175, 2.8248, 32.130068], [2.367175, 2.8248, 39.908491], [1.157296, 1.586219, 26.570635], [1.157296, 1.586219, 34.349058], [1.157296, 1.586219, 42.127481], [3.903296, 1.159781, 26.021866], [3.903296, 1.159781, 33.800289], [3.903296, 1.159781, 41.578712], [1.588704, 4.332219, 26.570635], [1.588704, 4.332219, 34.349058], [1.588704, 4.332219, 42.127481], [4.334704, 3.905781, 26.021866], [4.334704, 3.905781, 33.800289], [4.334704, 3.905781, 41.578712], [5.113175, 5.4132, 20.462433], [5.113175, 5.4132, 28.240856], [5.113175, 5.4132, 36.019279], [5.113175, 5.4132, 43.797702], [3.124825, 2.6672, 28.240856], [3.124825, 2.6672, 36.019279], [3.124825, 2.6672, 43.797702], [-0.0, -0.0, 22.407039], [-0.0, -0.0, 30.185462], [-0.0, -0.0, 37.963885], [2.746, 2.746, 22.407039], [2.746, 2.746, 30.185462], [2.746, 2.746, 37.963885], [2.746, 2.746, -0.0], [-0.0, -0.0, 26.296251], [-0.0, -0.0, 34.074674], [-0.0, -0.0, 41.853097], [2.746, 2.746, 26.296251], [2.746, 2.746, 34.074674], [2.746, 2.746, 41.853097], [2.76363, 5.35405, 24.351645], [2.76363, 5.35405, 32.130068], [2.76363, 5.35405, 39.908491], [5.47437, 2.60805, 24.351645], [5.47437, 2.60805, 32.130068], [5.47437, 2.60805, 39.908491], [2.72837, 0.13795, 20.462433], [2.72837, 0.13795, 28.240856], [2.72837, 0.13795, 36.019279], [2.72837, 0.13795, 43.797702], [0.01763, 2.88395, 28.240856], [0.01763, 2.88395, 36.019279], [0.01763, 2.88395, 43.797702]]}, "structure_after_relaxing_A": {"symbols": ["O", "O", "O", "O", "O", "O", "O", "O", "O", "O", "O", "O", "O", "O", "O", "O", "O", "O", "O", "O", "O", "O", "O", "O", "O", "O", "O", "O", "O", "O", "O", "O", "O", "Al", "Al", "Al", "Al", "Al", "Al", "Al", "Al", "Al", "Al", "Al", "La", "La", "La", "La", "La", "La", "La", "La", "La", "La", "La", "O", "O", "O", "O", "O", "O", "O", "O", "O", "O", "O", "O", "O", "O", "O", "O", "O", "O", "O", "O", "O", "O", "O", "O", "O", "O", "O", "O", "O", "O", "O", "O", "O", "O", "O", "O", "O", "O", "O", "Nb", "Nb", "Nb", "Nb", "Nb", "Nb", "Nb", "Nb", "Nb", "Nb", "Nb", "Nb", "Nb", "Na", "Na", "Na", "Na", "Na", "Na", "Na", "Na", "Na", "Na", "Na", "Na", "Na"], "cell": [[5.492, 0.0, 0.0], [0.0, 5.492, 0.0], [0.0, 0.0, 45.742308]], "positions": [[1.346035, 1.349626, 45.577418], [1.372965, 1.373041, 7.272819], [1.365346, 1.377815, 14.715636], [4.118965, 1.372959, 7.608951], [4.111141, 1.365073, 15.04219], [1.349367, 4.135139, 45.584894], [1.373035, 4.119041, 7.272819], [1.371396, 4.117882, 14.696799], [4.119035, 4.118959, 7.608951], [4.116696, 4.118401, 15.027481], [0.270279, -0.000257, 1.863681], [0.244658, 1e-05, 9.301106], [0.232086, -0.031181, 16.727127], [2.477073, 2.736825, 1.909689], [2.501342, 2.74601, 9.301106], [2.518962, 2.766543, 16.727561], [1.369809, 1.369872, 3.914349], [1.372965, 1.373041, 11.329393], [1.355438, 1.380548, 18.702616], [4.11354, 1.370074, 3.557173], [4.118965, 1.372959, 10.993261], [4.159988, 1.411393, 18.41031], [1.370862, 4.115769, 3.910715], [1.373035, 4.119041, 11.329393], [1.333666, 4.077824, 18.74917], [4.114473, 4.113445, 3.554643], [4.119035, 4.118959, 10.993261], [4.130184, 4.099615, 18.455906], [5.239218, 5.488868, 5.584157], [5.247342, 5.49199, 13.021549], [2.994584, 2.745147, 5.592283], [2.990658, 2.74599, 13.021549], [2.962301, 2.656052, 20.498296], [-0.023946, -0.004426, -0.058321], [0.0, 0.0, 7.440885], [-0.004674, -0.003755, 14.876007], [2.746, 2.746, 7.440885], [2.750066, 2.747457, 14.87629], [-4.4e-05, -0.002201, 3.726883], [0.0, 0.0, 11.161327], [0.007794, -2.3e-05, 18.577002], [2.738055, 2.742893, 3.759189], [2.746, 2.746, 11.161327], [2.738432, 2.734324, 18.577454], [2.727553, 5.488639, 1.881544], [2.743237, 5.491976, 9.301106], [2.748106, 5.488496, 16.787314], [-0.017102, 2.740419, 1.882219], [0.002763, 2.745976, 9.301106], [0.012629, 2.750807, 16.694787], [2.749025, -0.001083, 5.59783], [2.748763, 2.4e-05, 13.021549], [5.487956, 2.745448, 5.59857], [5.489237, 2.746024, 13.021549], [5.491067, 2.736788, 20.236996], [1.043343, 1.688592, 22.255962], [1.157296, 1.586219, 29.911078], [1.145672, 1.582316, 37.677847], [3.839304, 1.11299, 22.698454], [3.903296, 1.159781, 30.459846], [3.865511, 1.131871, 38.241392], [4.129387, 1.349086, 0.251826], [1.612427, 4.373321, 22.136181], [1.588704, 4.332219, 29.911078], [1.595388, 4.322476, 37.680254], [4.397358, 3.829845, 22.565307], [4.334704, 3.905781, 30.459846], [4.343647, 3.866683, 38.239121], [4.130366, 4.129719, 0.258757], [0.363062, 0.055647, 24.359185], [0.378825, 0.0788, 32.130068], [0.358048, 0.091654, 39.90453], [2.415701, 2.891065, 24.364631], [2.367175, 2.8248, 32.130068], [2.332342, 2.841455, 39.887773], [1.153502, 1.608473, 26.548134], [1.157296, 1.586219, 34.349058], [1.124757, 1.641659, 42.106239], [3.893673, 1.13422, 26.017649], [3.903296, 1.159781, 33.800289], [3.882361, 1.187258, 41.58396], [1.636491, 4.372129, 26.5881], [1.588704, 4.332219, 34.349058], [1.606506, 4.376836, 42.105682], [4.391271, 3.856039, 26.048246], [4.334704, 3.905781, 33.800289], [4.321523, 3.932876, 41.582967], [5.231427, 5.535712, 20.493858], [5.12083, 5.424208, 28.238716], [5.113175, 5.4132, 36.019279], [5.171536, 5.459256, 43.827167], [3.132797, 2.65116, 28.241803], [3.124825, 2.6672, 36.019279], [3.112036, 2.731418, 43.753797], [0.05116, -0.085641, 22.401075], [0.0, 0.0, 30.185462], [-0.019955, 0.107243, 38.012802], [2.758255, 2.635711, 22.429666], [2.746, 2.746, 30.185462], [2.766225, 2.847645, 37.916184], [2.710699, 2.742952, -0.163223], [-0.128484, -0.029254, 26.27954], [0.0, 0.0, 34.074674], [-0.005566, -0.101863, 41.956088], [2.627158, 2.777119, 26.336089], [2.746, 2.746, 34.074674], [2.688714, 2.652324, 41.74547], [2.706229, 5.328716, 24.392107], [2.76363, 5.35405, 32.130068], [2.74296, 5.352397, 39.923777], [5.452929, 2.548598, 24.372912], [5.47437, 2.60805, 32.130068], [5.455207, 2.609096, 39.935079], [2.775566, -0.02982, 20.222229], [2.695451, 0.169508, 28.267793], [2.72837, 0.13795, 36.019279], [2.743058, 0.019739, 43.816432], [-0.023765, 2.866089, 28.257877], [0.01763, 2.88395, 36.019279], [-0.025924, 2.750783, 43.826878]]}}, "run_times": ["r²SCAN relaxation of a strained layer in the DFT code, 4 runs (20 atoms): 21 to 47 s each on 16 vCPUs (AMD EPYC, Intel Xeon).", "r²SCAN bands and permittivity of a strained layer in the DFT code, 2 runs (20 atoms): 62 to 106 s each on 16 vCPUs (AMD EPYC, Intel Xeon).", "r²SCAN, HSE06, dielectric-dependent hybrid and spin–orbit levels of a strained layer in the DFT code, 2 runs (20 atoms): 105 to 107 s each on 16 vCPUs (AMD EPYC).", "r²SCAN relaxation of the superlattice (120 atoms): 274 s on 16 vCPUs (AMD EPYC)."]}